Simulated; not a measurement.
{"formula": "Nb2Ni3Ru3", "space_group": "Pmmm", "property": "phonon-limited electrical resistivity", "method": {"name": "An attempt at harmonic phonons and their coupling to the electrons by linear response in r²SCAN, without spin–orbit coupling, and then at the Boltzmann equation, whose result our own script scales to the converged plasma energy", "program": "dft", "known_error": "In our tests it gave 0.35 to 1.6 times the measured resistivities of 37 compounds, and typically 0.85 times."}, "notes": ["Its metals are perfectly ordered here, and a real alloy of them may not be. The resistivity is the ordered model's. Scattering by disorder is left out, and can far outweigh the phonons', so the disordered alloy's may be many times higher.", "The DFT code relaxed the crystal again in r²SCAN, where its volume is the same. Linear response gave its harmonic phonons and their coupling to the electrons, on a mesh that stands for a supercell 11 Å wide. The electrons' smearing of 0.4 eV, with which the phonons were calculated, can hide a weak charge-density wave. For the sums over the Fermi surface, the phonons and their coupling were interpolated onto a much denser mesh."], "caution": "Some of these results are doubtful; see the notes after them.", "values": {"resistivity_300K_microohm_cm": null}, "structure": {"cell": {"a": 3.775, "b": 3.831, "c": 7.362}, "sites": [["Nb", "2q", 0, 0, 0.2472], ["Ni", "1e", 0, 0.5, 0], ["Ni", "2t", 0.5, 0.5, 0.2451], ["Ru", "1b", 0.5, 0, 0], ["Ru", "1d", 0.5, 0, 0.5], ["Ru", "1g", 0, 0.5, 0.5]], "relaxed_in": "r²SCAN", "starting_structure": "a calculated one from the Alexandria database"}, "ground_state": {"method": "r²SCAN", "program": "dft", "energy_above_hull_meV_per_atom": 3, "magnetic_order": "ferromagnetic", "kind_of_order_is_decided_in_this_method": false}, "notes_on_the_results": {"notes": ["No value is given. The ground state has moments, which a run in PBEsol didn't keep, and this calculation is of the crystal without them.", "The run's numbers follow all the same. They may be far off.", "By the Boltzmann equation, phonons give a perfect crystal 19.0 μΩ cm at 300 K, as the inverse of its mean conductivity. It is 17.5 along a, 14.9 along b and 29.3 along c.", "Carriers, in r²SCAN: a plasma energy of 4.72 eV, 0.77 states per eV per atom at the Fermi level, and a root mean square speed of 0.38 × 10⁶ m/s. The plasma energy is a root mean square over directions. It is 4.97 along a, 5.33 along b and 3.68 along c.", "Scattering: λ = 0.34, and λ_tr = 0.37 with each collision counted by how much it turns the current. Half of λ_tr comes from phonons under 21.4 meV. The lifetime, by Drude's formula, is 11.6 fs.", "In μΩ cm, the resistivity is 1207 λ_tr over the square of the plasma energy in eV, times 0.94 for how fully 300 K excites the phonons, and times 0.99 for the rest: the current favours the states that scatter least, and the bands change within kT of the Fermi level. With only the temperature and the phonons' excitation changed, as in Ziman's formula, it rises by 0.373% per K at 300 K, and falls to 2.36 μΩ cm at 77 K, where that formula errs high. Half of the resistivity at 77 K comes from phonons under 19.9 meV.", "The mean free path, weighted by the current, is 6.59 nm. A square wire 8 nm wide along b, the best of three directions at right angles, would have 22.9 μΩ cm, if its walls scatter every electron diffusely. Wires in other directions may differ: in our two tests on cubic metals, they gave up to 7% more in NiAl, and about twice as much in ReO₃.", "By Drude's formula, the resistivity is scaled from the plasma energy on the Fermi surface's mesh to the converged one. The mean free path isn't scaled, and its change with the mesh isn't given. With an eighth of the points on the mesh for the Fermi surface, the resistivity comes out within 1%, and the wire's differs by under 1%. The full mesh's density of states is within 3% of the converged one. The phonons' own mesh wasn't refined. At q = (0, 0.5, 0), q = (0, 0.5, 0.5), q = (0.5, 0, 0), q = (0.5, 0, 0.5), q = (0.5, 0.5, 0) and q = (0.5, 0.5, 0.5) in the reciprocal axes of the cell that is given, where a distortion would double the primitive cell, the phonons are merely interpolated, so an instability there could be missed.", "The remaining notes are on the crystal's structure and ground state.", "The magnetic order is undecided, since the lowest states are too close to rank with confidence. DFT often gives a metal weak moments that the real one lacks, so this one's may not be real."]}, "run_times": {"this_property": ["r²SCAN single point, 2 runs (8 atoms): 7 s (90 k-points) and 29 s (810 k-points) on 4 vCPUs (Intel Xeon).", "r²SCAN relaxation (8 atoms, 392 k-points, 4 steps): 12 s on 16 vCPUs (Intel Xeon).", "r²SCAN DFPT electron–phonon coupling with its ground state, Boltzmann resistivity and Eliashberg equations (8 atoms, 486 k-points, 18-point q-mesh, 9,216-point fine k- and q-mesh): 31 min on 60 vCPUs (Intel Xeon).", "Together these used 31 vCPU-hours."]}}